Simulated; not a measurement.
{"property": "core-level binding energies and their shifts (XPS)", "surface": "hydroxylated hexagonal La₂O₃(0001), with 10.0 OH per nm²", "species": "What this step leaves on the surface.", "step": "First ligand exchange, on hydroxylated hexagonal La₂O₃(0001), with 10.0 OH per nm²: InMe₃ binds at O–H and loses Me as CH₄", "equation": "O–H* + InMe₃ → O–InMe₂* + CH₄", "notation": "A star marks what is bound to the surface. Me is methyl.", "molecules": ["InMe₃, trimethylindium (TMIn)", "CH₄, methane"], "structure_from": "r²SCAN+rVV10 in our DFT code relaxed it, after a search with a learned potential. In that functional the step's energy is -2.15 eV, where a negative one is downhill. That doesn't show that the step occurs, and the product may have lower forms.", "series": ["Core levels after a step on several surfaces: InMe₃ binds at X–H and loses Me as CH₄, changing the surface", "Core levels after a step on hydroxylated hexagonal La₂O₃(0001), with 10.0 OH per nm²: MMe₃ binds at O–H and loses Me as CH₄, changing the central atom M"], "slab": "The slab was cut from the bulk crystal, with 2 layers of five planes, of which the lowest is held. Water was split on it, at places that were sought with the learned potential PET-MAD and ranked in r²SCAN+rVV10. Its top layer is an oxyhydroxide, with one OH in twelve buried. Its back is bare and relaxed. Here its cell has 60 O, 36 La, 17 H, In and 2 C in all, on 1.20 nm², which makes 0.83 of the added species per nm². The ending has many forms. This is the lowest that a search found in this cell, and an adsorbate may bring about a lower one. The clean face is metastable, as a rearranged form of a slab of 108 atoms lies about 0.2 eV lower in r²SCAN+rVV10.", "definition": "A binding energy is the energy that takes one electron out of that atom's core shell, with the other electrons relaxed and the nuclei held, as in the main line of an X-ray photoelectron spectrum (XPS). It counts from the clean face's vacuum level, with the substrate's own lines held where they are on the clean face, as spectra are aligned in practice. A measured spectrum counts from the sample's Fermi level, and so lies several eV lower, so it's the distances between the lines here, the substrate's included, that compare with one. A shift is this line less the other, so that a positive one is a higher binding energy. Its initial-state part is the change in the depth of the shell's Kohn–Sham level without a hole, and its final-state part is the rest, which is negative where the hole is better screened. Satellites, multiplets and vibrations are left out.", "method": "Plane-wave PAW DFT in VASP 6.6.1, in r²SCAN, HSE06 and PBEsol, all on that one structure, with a cutoff of 450 eV, real-space projectors, Gaussian smearing of 0.05 eV, the Γ point, and the Coulomb kernel cut off across the vacuum. The PAW files are O, La, H, In_d and C. Each energy is the difference of two self-consistent total energies, with and without the hole (ΔSCF). The hole is spherical and has no spin, and the rest of the core is frozen. The runs have no spin. The electron leaves the slab. Our own classical correction turns the thin slab, with a hole in every cell, into a thick solid with one hole. It treats the hole as a charge in a layered dielectric (after Komsa and Pasquarello, Phys. Rev. Lett. 110, 095505, 2013), whose permittivity is the slab's own answer to a field in r²SCAN. With a hole the bands' fillings are held, with few or no empty bands, so VASP's warnings of too few bands and of their order are expected. The energy is minimised until a step gains under 3 meV, or for at most 16 steps (twice, if those still gain over 30), in PBEsol from the ground state's orbitals, and then in each other functional from the last one's. That aims at the state which grows out of the ground state, though where the hole pulls an empty level down, electrons can drift into it. Charges are Bader's, from critic2, and count the hole's own. They're only a rough guide to a shift, since a hole makes its atom's basin swell, and the border between two atoms of one element moves easily. So a species' gain of Bader electrons overstates what the hole draws from the slab, most of all where its atom is bonded to the surface. A bond here is a distance within about 0.4 Å of the sum of two covalent radii.", "scale": "The calculation gives only differences, so each functional is made to match one measured line of each element, which no shift depends on: In 3d5/2 at 443.9 eV from the Fermi level in indium (as given by the X-Ray Data Booklet), with HSE06 made to match r²SCAN on InMe3 gas instead; C 1s at 290.84 eV in CH4 gas (as given by Wang and Chong, 2025); O 1s at 539.9 eV in H2O gas (as given by Ozaki et al., 2016). ", "known_errors": "Our lab check was on OH, water and small molecules on oxides, half of them on TiO₂. r²SCAN missed 14 measured shifts between two lines of one element in one sample by 0.30 eV on average, or 11% of their mean size (HSE06 by 0.31 eV and PBEsol by 0.29 eV), and by 1.1 at most, and had the right sign in 14 of the 14 of 0.2 eV or more. It missed 4 distances between lines of unlike elements by 0.34 eV on average, or 0.16% (HSE06 by 0.26 eV and PBEsol by 0.53 eV), and by 0.5 at most. That met our own marks. It had no case like this one, with such a species on this sort of substrate, so these values' errors may be larger. The scale of In is set in a metallic crystal, and carries over to other materials less well. On such scales r²SCAN's binding energies of gases were off from measurements by -0.1 to +0.1 eV for Sn, -1.2 to -0.3 eV for Ti, -1.1 to -0.3 eV for Cr, +0.3 to +0.4 eV for Fe and +0.2 to +0.9 eV for Co (at most 0.3%), and no other element was tested. A distance between such a line and another element's has that error too, and shifts between like compounds should be surer. On the molecules by which we chose the PAW files, r²SCAN's shifts differed on average from those of all-electron PySCF, whose whole core relaxes, by 0.04 eV for In (2%; 3 molecules; 0.08 eV in the final-state part alone), 0.05 eV for C (1%; 10 molecules; 0.03 eV in the final-state part alone) and 0.03 eV for O (2%; 8 molecules; 0.05 eV in the final-state part alone). In tests on a few insulators and semiconductors, a line moved by 0.03 eV on average and 0.16 at most with the holes twice as far apart, at the same coverage (21 holes, in PBEsol); by 0.03 eV on average and 0.10 at most with a thicker slab (9 holes, in PBEsol); by 0.01 eV on average and 0.08 at most with a finer k-mesh (15 holes, in PBEsol); by 0.03 eV on average and 0.13 at most with a cutoff of 600 eV and exact projectors (9 holes, in r²SCAN). Between our thin slabs of one compound, the distance of the substrate's own lines from each other varies by up to about 0.4 eV (0.7 in SrTiO₃). No shift of a surface species from a free molecule was checked against measurements, and such a one also has the error of the face's vacuum level. The lines are for this coverage, and include the field of the species in the other cells. In three PBEsol tests outside metals, a quarter of the coverage moved a line by 0.14 to 0.37 eV, or 14 to 27% of the species' change to the vacuum level. A line also depends on its structure: bonds 0.02 Å shorter moved one molecule's Hf 4f by 0.22 eV.", "doubts_on_the_structure": ["Each line's atom is described by its bonds in the structure that was used."], "not_calculated": "La's line, which charge transfer splits in two.", "substrate": {"about": "Its own lines are of a hole on one atom near the clean slab's middle, which is only 6 Å under its outermost atoms, moved by their initial-state shifts to the mean of that element's atoms there.", "doubt": "The energy of the hole in O was slow to settle, so such a line, and the shifts from it, are less sure.", "binding_energy_eV": {"O 1s": {"r²SCAN": 532.08, "HSE06": 532.0, "PBEsol": 532.34}}, "standard_deviation_of_those_atoms'_levels_in_r²SCAN_eV": {"O": 0.11}, "electronic_permittivity_in_the_slab's_middle_in_r²SCAN": 4.2, "change_of_the_vacuum_level_from_the_clean_face's_in_r²SCAN_eV": 0.19}, "lines": [{"line": "In 3d5/2", "atom": "In1", "which_is": "In in C2H6In, bonded to 2 C, and to 2 O of the surface", "atoms_like_it_with_itself": 1, "bond_lengths_ang": {"C": [2.18, 2.19], "surface O": [2.11, 2.16]}, "height_over_the_clean_face's_outermost_heavy_atom_ang": 1.1, "doubt": "Its energy was slow to settle, as La₂O₃'s is without a hole too, and so is a little less sure.", "binding_energy_eV": {"r²SCAN": 448.19, "HSE06": 448.21, "PBEsol": 448.14}, "shifts": [{"from": "free InMe3's In bonded to 3 C", "eV": {"r²SCAN": -2.3, "HSE06": -2.28, "PBEsol": -2.37}, "initial-state_part_in_r²SCAN_eV": -1.11, "final-state_part_in_r²SCAN_eV": -1.19}], "in_r²SCAN": {"bader_charge_without_and_with_the_hole_e": [1.43, 1.82], "species'_gain_of_bader_electrons_with_the_hole": 0.27, "correction_for_the_hole's_images_already_included_eV": 3.23}}, {"line": "C 1s", "atom": "C2", "which_is": "C in C2H6In, bonded to 3 H and In", "atoms_like_it_with_itself": 2, "bond_lengths_ang": {"H": [1.09, 1.09, 1.09], "In": [2.18]}, "height_over_the_clean_face's_outermost_heavy_atom_ang": 2.2, "doubt": "Its energy was slow to settle, as La₂O₃'s is without a hole too, and so is a little less sure.", "binding_energy_eV": {"r²SCAN": 288.0, "HSE06": 288.06, "PBEsol": 288.05}, "shifts": [{"from": "free InMe3's C bonded to 3 H and In", "eV": {"r²SCAN": -1.35, "HSE06": -1.33, "PBEsol": -1.42}, "initial-state_part_in_r²SCAN_eV": -0.33, "final-state_part_in_r²SCAN_eV": -1.02}], "in_r²SCAN": {"bader_charge_without_and_with_the_hole_e": [-0.37, -1.2], "species'_gain_of_bader_electrons_with_the_hole": 0.17, "range_of_the_like_atoms'_initial-state_shifts_from_this_one_eV": [0.0, 0.09], "correction_for_the_hole's_images_already_included_eV": 3.39}}, {"line": "O 1s", "atom": "O3", "which_is": "surface O bonded to H and 2 La, and to In of the species", "atoms_like_it_with_itself": 1, "bond_lengths_ang": {"H": [0.98], "La": [2.56, 2.75], "species In": [2.16]}, "hydrogen_bonds": ["donated to O, 1.77 Å from the H"], "height_over_the_clean_face's_outermost_heavy_atom_ang": 0.2, "doubt": "Its energy was slow to settle, as La₂O₃'s is without a hole too, and so is a little less sure.", "binding_energy_eV": {"r²SCAN": 534.42, "HSE06": 534.38, "PBEsol": 534.44}, "shifts": [{"from": "the substrate's own line", "eV": {"r²SCAN": 2.34, "HSE06": 2.38, "PBEsol": 2.1}, "initial-state_part_in_r²SCAN_eV": 1.27, "final-state_part_in_r²SCAN_eV": 1.07}], "in_r²SCAN": {"bader_charge_without_and_with_the_hole_e": [-1.38, -0.88], "correction_for_the_hole's_images_already_included_eV": 3.08}}, {"line": "O 1s", "atom": "O4", "which_is": "surface O bonded to 3 La, and to In of the species", "atoms_like_it_with_itself": 1, "bond_lengths_ang": {"La": [2.43, 2.48, 2.5], "species In": [2.11]}, "height_over_the_clean_face's_outermost_heavy_atom_ang": -0.8, "doubt": "Its energy was slow to settle, as La₂O₃'s is without a hole too, and so is a little less sure.", "binding_energy_eV": {"r²SCAN": 532.64, "HSE06": 532.6, "PBEsol": 532.84}, "shifts": [{"from": "the substrate's own line", "eV": {"r²SCAN": 0.56, "HSE06": 0.6, "PBEsol": 0.5}, "initial-state_part_in_r²SCAN_eV": 0.36, "final-state_part_in_r²SCAN_eV": 0.2}], "in_r²SCAN": {"bader_charge_without_and_with_the_hole_e": [-1.34, -0.83], "correction_for_the_hole's_images_already_included_eV": 3.0}}], "agreement_of_the_functionals": {"shifts_whose_sign_they_agree_on": 4, "shifts_whose_sign_they_disagree_on": 0, "their_mean_span": "0.14 eV, or 9% of the shifts' mean size"}, "clean_face's_top_atoms'_binding_energies_in_r²SCAN_eV": ["O bonded to H and 2 La, 0.0 Å deep: 534.17", "O bonded to H and 3 La, 0.3 Å deep: 534.66", "O bonded to 4 La, 2.4 Å deep: 532.16", "O bonded to 6 La, 3.3 Å deep: 531.82", "O bonded to 5 La, 3.2 Å deep: 531.90"], "structure": {"about": "In Å, with z along the outward normal. The atoms with lines are numbered, and the rest of the species and the slab's nearest atoms follow.", "cell_ang": [[11.786, 0.0, 0.0], [-5.893, 10.207, 0.0], [0.0, 0.0, 25.0]], "atoms": ["In1 0.00 0.00 0.00", "C2 1.72 0.75 1.11", "O3 0.49 -1.89 -0.93", "O4 0.05 0.82 -1.94", "C -2.02 -0.26 0.80", "H -2.26 0.52 1.53", "H -2.04 -1.21 1.34", "H -2.82 -0.28 0.06", "H 1.51 0.86 2.17", "H 2.56 0.06 1.00", "H 2.00 1.73 0.71", "H 1.44 -2.08 -0.72", "H 3.36 1.00 -0.99", "H -2.19 1.95 -0.34", "H 3.69 -1.39 -0.53", "H -2.19 -2.38 -0.94", "La 1.77 -0.55 -2.96", "La -0.38 3.14 -2.71", "La -2.08 -0.04 -2.93", "La -0.22 -3.58 -2.71", "O 3.13 -1.82 -1.17", "O -2.33 -2.23 -1.87", "O -2.27 2.29 -1.24", "H 1.81 -4.44 -0.45", "O -1.56 1.85 -4.35", "O 3.38 1.04 -1.95", "H 1.79 2.31 -3.99", "O -0.43 -1.22 -4.25", "O 1.77 -4.71 -1.37", "O 1.80 1.44 -4.48", "O 1.83 -2.90 -3.62"]}, "run_times": ["the ground state of a slab in VASP, in PBEsol and then r²SCAN and then HSE06, with its answer to a field (116 atoms): 4,644 s on 16 vCPUs (AMD EPYC).", "a core hole of a slab in VASP, in PBEsol and then r²SCAN and then HSE06, 4 runs (116 atoms): 1,841 to 3,115 s each on 16 vCPUs (AMD EPYC, Intel Xeon)."]}